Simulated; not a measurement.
{"formula": "Ba2CaNpS6", "space_group": "P2_1/c", "property": "Mössbauer parameters", "of": {"nucleus": "237Np"}, "method": {"name": "r²SCAN+rVV10", "program": "dft", "known_error": "In our tests its isomer shifts missed 6 measured ones by 6 mm/s on average, of a range of 92."}, "notes": ["The parameters are for atoms at rest. They are calculated with harder PAW data than usual. Velocities are for the γ ray of 59.54 keV. The coupling is eQVzz, for the ground level's tabulated quadrupole moment Q of +3886 mb (Stone, IAEA, INDC(NDS)-0833, 2021).", "The isomer shift is against NpAl₂, from the density at the nucleus by a straight line that is fitted to the measured shifts of 6 sites. So few sites, of which only one is in a metal, make the known error itself unsure. The one of Np(VI) was missed by 16 mm/s when it was left out of the fit. We haven't compared this nucleus's calculated couplings with measured ones.", "Spin–orbit coupling is left out, which can move the gradients at and beside Np. In our tests it moved some heavy elements' by next to nothing, and Bi's in Bi₂Se₃ by over half.", "The gradients are those of the magnetic state, whose order, uneven filling of the orbitals or slight distortion can give a site a gradient or an asymmetry that the structure's symmetry forbids.", "The remaining notes are on the crystal's structure and ground state.", "A partly filled 5f shell has several states in r²SCAN, and a calculation can end in one that is up to 0.1 eV per atom above the lowest, with another gap and another ranking of the magnetic orders.", "The ground state's moments on neptunium are the spins alone, without the orbital moments that spin–orbit coupling brings. The real moments on neptunium, and their order, may be quite different, or they may vanish.", "r²SCAN puts the filled 5f levels of neptunium too high and the empty ones too low, so the real gap may be much wider than r²SCAN's.", "r²SCAN+rVV10 can choose the wrong magnetic order, or give one to a crystal that really has none."], "structure": {"cell": {"a": 7.12, "b": 7.409, "c": 12.477, "beta": 124.84}, "sites": [["Ba", "4e", 0.2658, 0.0636, 0.7492], ["Ca", "2a", 0, 0, 0], ["Np", "2d", 0.5, 0, 0.5], ["S", "4e", 0.1781, 0.0166, 0.2608], ["S", "4e", 0.2527, 0.69, 0.0418], ["S", "4e", 0.3561, 0.2136, 0.0436]], "relaxed_in": "r²SCAN+rVV10", "starting_structure": "a calculated one from the Alexandria database"}, "values": {"sites": {"Np": {"isomer_shift_mm_per_s": -37, "quadrupole_coupling_mm_per_s": null}}}, "ground_state": {"method": "r²SCAN+rVV10", "program": "dft", "energy_above_hull_meV_per_atom": 84, "magnetic_order": "antiferromagnetic"}, "notes_on_the_results": {"notes": ["At Np the calculation gives a quadrupole coupling eQVzz of +5.53 mm/s, from Vzz = +2.83 at 76° to its shortest bond (to S) and η = 0.29, with Vzz in 10²¹ V/m².", "No quadrupole coupling is given as a value, since the f shell may be partly filled, and this calculation can't be relied on for which of its orbitals are filled.", "No hyperfine field is given, since at Np it usually comes mostly from the 5f electrons' orbital moment, which needs spin–orbit coupling."]}, "run_times": {"this_property": ["r²SCAN+rVV10 single point with electric field gradients (40 atoms, 36 k-points, spin-polarised, 800 eV cutoff): 2.7 min on 32 vCPUs (Intel Xeon)."]}}